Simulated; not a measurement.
{"formula": "Mg2Ag5Sn", "space_group": "I4/mmm", "property": "Bader charges", "method": {"name": "r²SCAN, with Bader's analysis of the density", "program": "our DFT code", "known_error": "In our tests on over 100 crystals, our DFT code's and VASP's mean charges of an element differed by 0.01 e in the median, and by about 0.3 e at most, in perchlorates, where our DFT code's match a calculation with all the electrons."}, "notes": ["Sites are numbered by element in the order of the structure's list, and are given only where an element's atoms differ by 0.05 e or more.", "A Bader charge is not an oxidation state: in a salt it's usually smaller, and in an alloy it also counts how the atoms share the space.", "Our own script averages the atoms' charges, and gives any maximum of the density on a bond between two like atoms of a non-metal or metalloid to those atoms.", "Electrons between the atoms, as in an electride, count as an atom's unless the density has a maximum there.", "The values leave out spin–orbit coupling.", "The remaining notes are on the crystal's structure and ground state.", "r²SCAN puts grey tin, the reference for Sn, about 0.1 eV per atom too far below white tin, the metal (against the real difference in Mehl et al., arXiv:2010.07168). So a metal's formation energy can be about 0.1 eV too high for each Sn atom, as our fit to measured intermetallics also finds, with a wide scatter. That changes its energy above the hull only where elemental Sn is a competing phase."], "caution": "The crystal's structure or ground state is in some doubt; see the notes after the results.", "structure": {"cell": {"a": 6.114, "c": 7.897}, "sites": [["Mg", "4c", 0, 0.5, 0], ["Ag", "2a", 0, 0, 0], ["Ag", "8f", 0.25, 0.25, 0.25], ["Sn", "2b", 0, 0, 0.5]], "relaxed_in": "r²SCAN", "starting_structure": "a calculated one from the Alexandria database"}, "values": {"mean_charges_e": {"Mg": 1.57, "Ag": -0.58, "Sn": -0.24}, "charges_of_unlike_sites_e": {"Ag1": -0.45, "Ag2": -0.61}, "mean_basin_volumes_Å3": {"Mg": 6.3, "Ag": 22.2, "Sn": 24.0}}, "ground_state": {"method": "r²SCAN", "program": "our DFT code", "energy_above_hull_meV_per_atom": 45, "magnetic_order": "none"}, "notes_on_the_results": {"notes": ["The remaining notes are on the crystal's structure and ground state.", "Another structure of this formula, one from Alexandria in space group Pbam, lies 20 meV per atom below the crystal."]}, "run_times": {"this_property": ["Our DFT code, r²SCAN single point with Bader charges (8 atoms, 576 k-points): 30 s on 4 vCPUs (Intel Xeon)."]}}